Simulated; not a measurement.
{"series": "Ions by the loss of Cl from BCl2X, in the gas", "what_changes": "the ligand X", "about": "These values are gathered from the members' own records, and the series may have further members that aren't given here. A pair of members is compared in the methods that have both. The methods disagree on it if two put it in opposite orders, each by more than any stated margin, and it's otherwise too close to tell if one is within that margin. Signs are counted likewise. A percentage is null where the mean size is within the margin. Agreement between methods doesn't show that they're right.", "quantities": [{"quantity": "the threshold at 0 K of dissociative attachment, with the electron on what is lost, in eV", "methods_and_checks": ["A threshold is the least energy that an electron has to bring for the parts at rest, with no barrier or resonance calculated, and a negative one means that the step gives out energy. Single points in PySCF, in a triple-zeta basis with diffuse functions (quadruple zeta for CCSD(T)), on ωB97X-D3(BJ) structures, with a shared spin–orbit shift and, unless the value is vertical, zero-point energy. A member may never have been made. Each ion has the lowest form that any start reached. Other isomers weren't searched for, and may lie lower. Thresholds of attachment aren't checked against measurements."], "members": [{"member": "e⁻ + BCpCl2 → BCpCl + Cl⁻ (X = Cp)", "ωB97M-V": 1.42, "PBE0-D3(BJ)": 1.26, "r²SCAN-D4": 1.23, "B2GP-PLYP-D3(BJ)": 1.52, "CCSD(T)": 1.58}, {"member": "e⁻ + B(allyl)Cl2 → B(allyl)Cl + Cl⁻ (X = allyl, allyl)", "ωB97M-V": 0.95, "PBE0-D3(BJ)": 0.81, "r²SCAN-D4": 0.75, "B2GP-PLYP-D3(BJ)": 1.06, "CCSD(T)": 1.08}, {"member": "e⁻ + BHCl2 → BHCl + Cl⁻ (X = H)", "ωB97M-V": 1.71, "PBE0-D3(BJ)": 1.65, "r²SCAN-D4": 1.53, "B2GP-PLYP-D3(BJ)": 1.63, "CCSD(T)": 1.65}, {"member": "e⁻ + BMeCl2 → BMeCl + Cl⁻ (X = Me)", "ωB97M-V": 1.71, "PBE0-D3(BJ)": 1.62, "r²SCAN-D4": 1.51, "B2GP-PLYP-D3(BJ)": 1.63, "CCSD(T)": 1.66}, {"member": "e⁻ + BEtCl2 → BEtCl + Cl⁻ (X = Et)", "ωB97M-V": 1.73, "PBE0-D3(BJ)": 1.63, "r²SCAN-D4": 1.52, "B2GP-PLYP-D3(BJ)": 1.64, "CCSD(T)": 1.67}, {"member": "e⁻ + B(iPr)Cl2 → B(iPr)Cl + Cl⁻ (X = iPr, isopropyl)", "ωB97M-V": 1.72, "PBE0-D3(BJ)": 1.62, "r²SCAN-D4": 1.52, "B2GP-PLYP-D3(BJ)": 1.64, "CCSD(T)": 1.67}, {"member": "e⁻ + B(tBu)Cl2 → B(tBu)Cl + Cl⁻ (X = tBu, tert-butyl)", "ωB97M-V": 1.72, "PBE0-D3(BJ)": 1.62, "r²SCAN-D4": 1.51, "B2GP-PLYP-D3(BJ)": 1.64, "CCSD(T)": 1.67}, {"member": "e⁻ + B(CH2tBu)Cl2 → B(CH2tBu)Cl + Cl⁻ (X = CH2tBu, neopentyl)", "ωB97M-V": 1.63, "PBE0-D3(BJ)": 1.53, "r²SCAN-D4": 1.42, "B2GP-PLYP-D3(BJ)": 1.56, "CCSD(T)": 1.59}, {"member": "e⁻ + B(CH2SiMe3)Cl2 → B(CH2SiMe3)Cl + Cl⁻ (X = CH2SiMe3, trimethylsilylmethyl)", "ωB97M-V": 1.73, "PBE0-D3(BJ)": 1.63, "r²SCAN-D4": 1.51, "B2GP-PLYP-D3(BJ)": 1.65, "CCSD(T)": 1.68}, {"member": "e⁻ + B(CH2Ph)Cl2 → B(CH2Ph)Cl + Cl⁻ (X = CH2Ph, benzyl)", "ωB97M-V": 1.71, "PBE0-D3(BJ)": 1.62, "r²SCAN-D4": 1.51, "B2GP-PLYP-D3(BJ)": 1.65, "CCSD(T)": 1.67}, {"member": "e⁻ + B(CF3)Cl2 → B(CF3)Cl + Cl⁻ (X = CF3, trifluoromethyl)", "ωB97M-V": 1.74, "PBE0-D3(BJ)": 1.65, "r²SCAN-D4": 1.55, "B2GP-PLYP-D3(BJ)": 1.66, "CCSD(T)": 1.69}, {"member": "e⁻ + B(vinyl)Cl2 → B(vinyl)Cl + Cl⁻ (X = vinyl, vinyl)", "ωB97M-V": 1.72, "PBE0-D3(BJ)": 1.62, "r²SCAN-D4": 1.51, "B2GP-PLYP-D3(BJ)": 1.63, "CCSD(T)": 1.66}, {"member": "e⁻ + BPhCl2 → BPhCl + Cl⁻ (X = Ph)", "ωB97M-V": 1.75, "PBE0-D3(BJ)": 1.65, "r²SCAN-D4": 1.53, "B2GP-PLYP-D3(BJ)": 1.66, "CCSD(T)": 1.69}, {"member": "e⁻ + B(SiH3)Cl2 → B(SiH3)Cl + Cl⁻ (X = SiH3, silyl)", "ωB97M-V": 1.54, "PBE0-D3(BJ)": 1.49, "r²SCAN-D4": 1.38, "B2GP-PLYP-D3(BJ)": 1.49, "CCSD(T)": 1.5}, {"member": "e⁻ + B(SiMe3)Cl2 → B(SiMe3)Cl + Cl⁻ (X = SiMe3, trimethylsilyl)", "ωB97M-V": 1.59, "PBE0-D3(BJ)": 1.53, "r²SCAN-D4": 1.42, "B2GP-PLYP-D3(BJ)": 1.54, "CCSD(T)": 1.55}, {"member": "e⁻ + B(SiCl3)Cl2 → B(SiCl3)Cl + Cl⁻ (X = SiCl3, trichlorosilyl)", "ωB97M-V": 1.56, "PBE0-D3(BJ)": 1.5, "r²SCAN-D4": 1.39, "B2GP-PLYP-D3(BJ)": 1.51, "CCSD(T)": 1.52}, {"member": "e⁻ + B(GeH3)Cl2 → B(GeH3)Cl + Cl⁻ (X = GeH3, germyl)", "ωB97M-V": 1.58, "PBE0-D3(BJ)": 1.51, "r²SCAN-D4": 1.4, "B2GP-PLYP-D3(BJ)": 1.52, "CCSD(T)": 1.53}, {"member": "e⁻ + BFCl2 → BFCl + Cl⁻ (X = F)", "ωB97M-V": 1.66, "PBE0-D3(BJ)": 1.58, "r²SCAN-D4": 1.47, "B2GP-PLYP-D3(BJ)": 1.57, "CCSD(T)": 1.61}, {"member": "e⁻ + BCl3 → BCl2 + Cl⁻ (X = Cl)", "ωB97M-V": 1.58, "PBE0-D3(BJ)": 1.49, "r²SCAN-D4": 1.37, "B2GP-PLYP-D3(BJ)": 1.5, "CCSD(T)": 1.52}, {"member": "e⁻ + BCl2Br → BClBr + Cl⁻ (X = Br)", "ωB97M-V": 1.56, "PBE0-D3(BJ)": 1.47, "r²SCAN-D4": 1.34, "B2GP-PLYP-D3(BJ)": 1.47, "CCSD(T)": 1.49}, {"member": "e⁻ + BCl2I → BClI + Cl⁻ (X = I)", "ωB97M-V": 1.52, "PBE0-D3(BJ)": 1.43, "r²SCAN-D4": 1.29, "B2GP-PLYP-D3(BJ)": 1.43, "CCSD(T)": 1.43}, {"member": "e⁻ + BCl2(NCO) → BCl(NCO) + Cl⁻ (X = NCO, isocyanato)", "ωB97M-V": 1.58, "PBE0-D3(BJ)": 1.48, "r²SCAN-D4": 1.36, "B2GP-PLYP-D3(BJ)": 1.5, "CCSD(T)": 1.54}, {"member": "e⁻ + BCl2(NH2) → BCl(NH2) + Cl⁻ (X = NH2, amido)", "ωB97M-V": 1.68, "PBE0-D3(BJ)": 1.58, "r²SCAN-D4": 1.46, "B2GP-PLYP-D3(BJ)": 1.6, "CCSD(T)": 1.62}, {"member": "e⁻ + BCl2(NHMe) → BCl(NHMe) + Cl⁻ (X = NHMe, methylamido)", "ωB97M-V": 1.69, "PBE0-D3(BJ)": 1.59, "r²SCAN-D4": 1.47, "B2GP-PLYP-D3(BJ)": 1.61, "CCSD(T)": 1.63}, {"member": "e⁻ + BCl2(NHtBu) → BCl(NHtBu) + Cl⁻ (X = NHtBu, tert-butylamido)", "ωB97M-V": 1.63, "PBE0-D3(BJ)": 1.5, "r²SCAN-D4": 1.37, "B2GP-PLYP-D3(BJ)": 1.53, "CCSD(T)": 1.56}, {"member": "e⁻ + BCl2(NMe2) → BCl(NMe2) + Cl⁻ (X = NMe2, dimethylamido)", "ωB97M-V": 1.66, "PBE0-D3(BJ)": 1.55, "r²SCAN-D4": 1.42, "B2GP-PLYP-D3(BJ)": 1.57, "CCSD(T)": 1.6}, {"member": "e⁻ + BCl2(NEtMe) → BCl(NEtMe) + Cl⁻ (X = NEtMe, ethylmethylamido)", "ωB97M-V": 1.67, "PBE0-D3(BJ)": 1.55, "r²SCAN-D4": 1.43, "B2GP-PLYP-D3(BJ)": 1.58, "CCSD(T)": 1.61}, {"member": "e⁻ + BCl2(NEt2) → BCl(NEt2) + Cl⁻ (X = NEt2, diethylamido)", "ωB97M-V": 1.69, "PBE0-D3(BJ)": 1.57, "r²SCAN-D4": 1.45, "B2GP-PLYP-D3(BJ)": 1.6, "CCSD(T)": 1.63}, {"member": "e⁻ + BCl2(NiPr2) → BCl(NiPr2) + Cl⁻ (X = NiPr2, diisopropylamido)", "ωB97M-V": 1.57, "PBE0-D3(BJ)": 1.44, "r²SCAN-D4": 1.31, "B2GP-PLYP-D3(BJ)": 1.48}, {"member": "e⁻ + BCl2(NC4H8) → BCl(NC4H8) + Cl⁻ (X = NC4H8, pyrrolidino)", "ωB97M-V": 1.72, "PBE0-D3(BJ)": 1.61, "r²SCAN-D4": 1.49, "B2GP-PLYP-D3(BJ)": 1.64, "CCSD(T)": 1.67}, {"member": "e⁻ + BCl2(NSi2H6) → BCl(NSi2H6) + Cl⁻ (X = NSi2H6, disilylamido)", "ωB97M-V": 1.64, "PBE0-D3(BJ)": 1.53, "r²SCAN-D4": 1.4, "B2GP-PLYP-D3(BJ)": 1.55, "CCSD(T)": 1.58}, {"member": "e⁻ + BCl2(hmds) → BCl(hmds) + Cl⁻ (X = hmds, bis(trimethylsilyl)amido)", "ωB97M-V": 1.47, "PBE0-D3(BJ)": 1.34, "r²SCAN-D4": 1.22, "B2GP-PLYP-D3(BJ)": 1.37}, {"member": "e⁻ + BCl2(OH) → BCl(OH) + Cl⁻ (X = OH, hydroxo)", "ωB97M-V": 1.64, "PBE0-D3(BJ)": 1.55, "r²SCAN-D4": 1.44, "B2GP-PLYP-D3(BJ)": 1.55, "CCSD(T)": 1.59}, {"member": "e⁻ + BCl2(OMe) → BCl(OMe) + Cl⁻ (X = OMe, methoxo)", "ωB97M-V": 1.65, "PBE0-D3(BJ)": 1.55, "r²SCAN-D4": 1.45, "B2GP-PLYP-D3(BJ)": 1.56, "CCSD(T)": 1.61}, {"member": "e⁻ + BCl2(OEt) → BCl(OEt) + Cl⁻ (X = OEt, ethoxo)", "ωB97M-V": 1.65, "PBE0-D3(BJ)": 1.55, "r²SCAN-D4": 1.45, "B2GP-PLYP-D3(BJ)": 1.56, "CCSD(T)": 1.6}, {"member": "e⁻ + BCl2(OiPr) → BCl(OiPr) + Cl⁻ (X = OiPr, isopropoxo)", "ωB97M-V": 1.65, "PBE0-D3(BJ)": 1.55, "r²SCAN-D4": 1.44, "B2GP-PLYP-D3(BJ)": 1.56, "CCSD(T)": 1.6}, {"member": "e⁻ + BCl2(OtBu) → BCl(OtBu) + Cl⁻ (X = OtBu, tert-butoxo)", "ωB97M-V": 1.57, "PBE0-D3(BJ)": 1.46, "r²SCAN-D4": 1.35, "B2GP-PLYP-D3(BJ)": 1.49, "CCSD(T)": 1.52}, {"member": "e⁻ + BCl2(OPh) → BCl(OPh) + Cl⁻ (X = OPh, phenoxo)", "ωB97M-V": 1.66, "PBE0-D3(BJ)": 1.54, "r²SCAN-D4": 1.43, "B2GP-PLYP-D3(BJ)": 1.57, "CCSD(T)": 1.61}, {"member": "e⁻ + BCl2(OSiH3) → BCl(OSiH3) + Cl⁻ (X = OSiH3, siloxo)", "ωB97M-V": 1.63, "PBE0-D3(BJ)": 1.54, "r²SCAN-D4": 1.43, "B2GP-PLYP-D3(BJ)": 1.54, "CCSD(T)": 1.58}, {"member": "e⁻ + BCl2(OSiMe3) → BCl(OSiMe3) + Cl⁻ (X = OSiMe3, trimethylsiloxo)", "ωB97M-V": 1.66, "PBE0-D3(BJ)": 1.56, "r²SCAN-D4": 1.45, "B2GP-PLYP-D3(BJ)": 1.57, "CCSD(T)": 1.61}, {"member": "e⁻ + BCl2(SMe) → BCl(SMe) + Cl⁻ (X = SMe, methanethiolato)", "ωB97M-V": 1.56, "PBE0-D3(BJ)": 1.46, "r²SCAN-D4": 1.33, "B2GP-PLYP-D3(BJ)": 1.48, "CCSD(T)": 1.5}, {"member": "e⁻ + BCl2(StBu) → BCl(StBu) + Cl⁻ (X = StBu, tert-butanethiolato)", "ωB97M-V": 1.43, "PBE0-D3(BJ)": 1.34, "r²SCAN-D4": 1.2, "B2GP-PLYP-D3(BJ)": 1.37, "CCSD(T)": 1.38}, {"member": "e⁻ + BCl2(O2CH) → BCl(O2CH) + Cl⁻ (X = O2CH, formato)", "ωB97M-V": 0.82, "PBE0-D3(BJ)": 0.75, "r²SCAN-D4": 0.71, "B2GP-PLYP-D3(BJ)": 0.87, "CCSD(T)": 0.85}, {"member": "e⁻ + BCl2(acac) → BCl(acac) + Cl⁻ (X = acac, acetylacetonato)", "ωB97M-V": -0.21, "PBE0-D3(BJ)": -0.25, "r²SCAN-D4": -0.28, "B2GP-PLYP-D3(BJ)": -0.17, "CCSD(T)": -0.23}, {"member": "e⁻ + BCl2(hfac) → BCl(hfac) + Cl⁻ (X = hfac, hexafluoroacetylacetonato)", "ωB97M-V": -0.98, "PBE0-D3(BJ)": -0.98, "r²SCAN-D4": -0.98, "B2GP-PLYP-D3(BJ)": -0.9}, {"member": "e⁻ + BCl2(Me-amd) → BCl(Me-amd) + Cl⁻ (X = Me-amd, N,N'-dimethylacetamidinato)", "ωB97M-V": 0.91, "PBE0-D3(BJ)": 0.87, "r²SCAN-D4": 0.78, "B2GP-PLYP-D3(BJ)": 0.91, "CCSD(T)": 0.93}, {"member": "e⁻ + BCl2(iPr-amd) → BCl(iPr-amd) + Cl⁻ (X = iPr-amd, N,N'-diisopropylacetamidinato)", "ωB97M-V": 0.94, "PBE0-D3(BJ)": 0.89, "r²SCAN-D4": 0.79, "B2GP-PLYP-D3(BJ)": 0.94}, {"member": "e⁻ + BCl2(dmae) → BCl(dmae) + Cl⁻ (X = dmae, 2-dimethylaminoethoxo)", "ωB97M-V": 1.68, "PBE0-D3(BJ)": 1.52, "r²SCAN-D4": 1.4, "B2GP-PLYP-D3(BJ)": 1.59, "CCSD(T)": 1.63}, {"member": "e⁻ + BCl2(dmp) → BCl(dmp) + Cl⁻ (X = dmp, 3-dimethylaminopropyl)", "ωB97M-V": 1.6, "PBE0-D3(BJ)": 1.44, "r²SCAN-D4": 1.31, "B2GP-PLYP-D3(BJ)": 1.52, "CCSD(T)": 1.55}], "agreement": {"margin": 0.05, "all methods": {"on_each_member's_sign": {"agree": 49, "disagree": 0}, "on_each_pair's_order": {"agree": 723, "disagree": 12, "too_close_to_tell": 441}}, "PBE0-D3(BJ) against ωB97M-V": {"on_each_member's_sign": {"agree": 49, "disagree": 0}, "on_each_pair's_order": {"agree": 784, "disagree": 0, "too_close_to_tell": 392}, "mean_difference": -0.0959, "mean_absolute_difference_as_percent_of_the_mean_size": 6.3, "mean_absolute_difference_in_changes_between_members_as_percent_of_their_mean_size": 9.4}, "r²SCAN-D4 against ωB97M-V": {"on_each_member's_sign": {"agree": 49, "disagree": 0}, "on_each_pair's_order": {"agree": 776, "disagree": 1, "too_close_to_tell": 399}, "mean_difference": -0.203, "mean_absolute_difference_as_percent_of_the_mean_size": 13.3, "mean_absolute_difference_in_changes_between_members_as_percent_of_their_mean_size": 13.8}, "B2GP-PLYP-D3(BJ) against ωB97M-V": {"on_each_member's_sign": {"agree": 49, "disagree": 0}, "on_each_pair's_order": {"agree": 776, "disagree": 1, "too_close_to_tell": 399}, "mean_difference": -0.0622, "mean_absolute_difference_as_percent_of_the_mean_size": 5.1, "mean_absolute_difference_in_changes_between_members_as_percent_of_their_mean_size": 12.6}, "CCSD(T) against ωB97M-V": {"on_each_member's_sign": {"agree": 45, "disagree": 0}, "on_each_pair's_order": {"agree": 624, "disagree": 7, "too_close_to_tell": 359}, "mean_difference": -0.0402, "mean_absolute_difference_as_percent_of_the_mean_size": 3.6, "mean_absolute_difference_in_changes_between_members_as_percent_of_their_mean_size": 13.3}}}, {"quantity": "the threshold at 0 K of dissociative ionisation, in eV", "methods_and_checks": ["A threshold is the least energy that an electron has to bring for the parts at rest, with no barrier or resonance calculated, and a negative one means that the step gives out energy. Single points in PySCF, in a triple-zeta basis with diffuse functions (quadruple zeta for CCSD(T)), on ωB97X-D3(BJ) structures, with a shared spin–orbit shift and, unless the value is vertical, zero-point energy. A member may never have been made. Each ion has the lowest form that any start reached. Other isomers weren't searched for, and may lie lower. The check that follows covers only the members that are marked as within it. On 16 measured thresholds of dissociative ionisation (of halomethanes, three hydrides and three carbonyls), ωB97M-V is off by a mean of 0.25 eV (2.1%), which passes the limit of 3% that was set beforehand, as do its trends."], "members": [{"member": "e⁻ + BCpCl2 → BCpCl⁺ (rearranged) + Cl + 2 e⁻ (X = Cp)", "note": "BCpCl⁺ has 2 new B–C contacts at a bonding distance (1.74 Å). So this value isn't comparable with an intact ion's.", "ωB97M-V": 9.9, "PBE0-D3(BJ)": 9.83, "r²SCAN-D4": 10.0, "B2GP-PLYP-D3(BJ)": 10.01, "CCSD(T)": 10.08}, {"member": "e⁻ + B(allyl)Cl2 → B(allyl)Cl⁺ + Cl + 2 e⁻ (X = allyl, allyl)", "ωB97M-V": 11.69, "PBE0-D3(BJ)": 11.65, "r²SCAN-D4": 11.68, "B2GP-PLYP-D3(BJ)": 11.74, "CCSD(T)": 11.83}, {"member": "e⁻ + BHCl2 → BHCl⁺ + Cl + 2 e⁻ (X = H)", "ωB97M-V": 12.73, "PBE0-D3(BJ)": 12.87, "r²SCAN-D4": 12.87, "B2GP-PLYP-D3(BJ)": 12.67, "CCSD(T)": 12.72}, {"member": "e⁻ + BMeCl2 → BMeCl⁺ + Cl + 2 e⁻ (X = Me)", "ωB97M-V": 11.82, "PBE0-D3(BJ)": 11.9, "r²SCAN-D4": 11.87, "B2GP-PLYP-D3(BJ)": 11.78, "CCSD(T)": 11.87}, {"member": "e⁻ + BEtCl2 → BEtCl⁺ + Cl + 2 e⁻ (X = Et)", "ωB97M-V": 11.74, "PBE0-D3(BJ)": 11.8, "r²SCAN-D4": 11.78, "B2GP-PLYP-D3(BJ)": 11.69, "CCSD(T)": 11.79}, {"member": "e⁻ + B(iPr)Cl2 → B(iPr)Cl⁺ + Cl + 2 e⁻ (X = iPr, isopropyl)", "ωB97M-V": 11.64, "PBE0-D3(BJ)": 11.68, "r²SCAN-D4": 11.66, "B2GP-PLYP-D3(BJ)": 11.57, "CCSD(T)": 11.69}, {"member": "e⁻ + B(tBu)Cl2 → B(tBu)Cl⁺ + Cl + 2 e⁻ (X = tBu, tert-butyl)", "ωB97M-V": 11.57, "PBE0-D3(BJ)": 11.58, "r²SCAN-D4": 11.57, "B2GP-PLYP-D3(BJ)": 11.49, "CCSD(T)": 11.62}, {"member": "e⁻ + B(CH2SiMe3)Cl2 → B(CH2SiMe3)Cl⁺ + Cl + 2 e⁻ (X = CH2SiMe3, trimethylsilylmethyl)", "ωB97M-V": 11.23, "PBE0-D3(BJ)": 11.25, "r²SCAN-D4": 11.23, "B2GP-PLYP-D3(BJ)": 11.18, "CCSD(T)": 11.3}, {"member": "e⁻ + B(CH2Ph)Cl2 → B(CH2Ph)Cl⁺ (rearranged) + Cl + 2 e⁻ (X = CH2Ph, benzyl)", "note": "B(CH2Ph)Cl⁺ has 1 new B–C contact at a bonding distance (1.75 Å). So this value isn't comparable with an intact ion's.", "ωB97M-V": 11.39, "PBE0-D3(BJ)": 11.34, "r²SCAN-D4": 11.32, "B2GP-PLYP-D3(BJ)": 11.36, "CCSD(T)": 11.48}, {"member": "e⁻ + B(CF3)Cl2 → B(CF3)Cl⁺ + Cl + 2 e⁻ (X = CF3, trifluoromethyl)", "ωB97M-V": 13.36, "PBE0-D3(BJ)": 13.41, "r²SCAN-D4": 13.41, "B2GP-PLYP-D3(BJ)": 13.32, "CCSD(T)": 13.38}, {"member": "e⁻ + B(vinyl)Cl2 → B(vinyl)Cl⁺ + Cl + 2 e⁻ (X = vinyl, vinyl)", "ωB97M-V": 11.81, "PBE0-D3(BJ)": 11.88, "r²SCAN-D4": 11.86, "B2GP-PLYP-D3(BJ)": 11.76, "CCSD(T)": 11.88}, {"member": "e⁻ + BPhCl2 → BPhCl⁺ + Cl + 2 e⁻ (X = Ph)", "ωB97M-V": 11.53, "PBE0-D3(BJ)": 11.55, "r²SCAN-D4": 11.52, "B2GP-PLYP-D3(BJ)": 11.45, "CCSD(T)": 11.59}, {"member": "e⁻ + B(SiH3)Cl2 → B(SiH3)Cl⁺ + Cl + 2 e⁻ (X = SiH3, silyl)", "ωB97M-V": 11.86, "PBE0-D3(BJ)": 12.0, "r²SCAN-D4": 11.99, "B2GP-PLYP-D3(BJ)": 11.82, "CCSD(T)": 11.86}, {"member": "e⁻ + B(SiMe3)Cl2 → B(SiMe3)Cl⁺ + Cl + 2 e⁻ (X = SiMe3, trimethylsilyl)", "ωB97M-V": 11.33, "PBE0-D3(BJ)": 11.42, "r²SCAN-D4": 11.41, "B2GP-PLYP-D3(BJ)": 11.3, "CCSD(T)": 11.36}, {"member": "e⁻ + B(SiCl3)Cl2 → B(SiCl3)Cl⁺ + Cl + 2 e⁻ (X = SiCl3, trichlorosilyl)", "ωB97M-V": 12.29, "PBE0-D3(BJ)": 12.4, "r²SCAN-D4": 12.36, "B2GP-PLYP-D3(BJ)": 12.25, "CCSD(T)": 12.27}, {"member": "e⁻ + B(GeH3)Cl2 → B(GeH3)Cl⁺ + Cl + 2 e⁻ (X = GeH3, germyl)", "ωB97M-V": 11.85, "PBE0-D3(BJ)": 11.97, "r²SCAN-D4": 11.98, "B2GP-PLYP-D3(BJ)": 11.81, "CCSD(T)": 11.85}, {"member": "e⁻ + BFCl2 → BFCl⁺ + Cl + 2 e⁻ (X = F)", "ωB97M-V": 12.98, "PBE0-D3(BJ)": 13.07, "r²SCAN-D4": 13.06, "B2GP-PLYP-D3(BJ)": 12.92, "CCSD(T)": 12.99}, {"member": "e⁻ + BCl3 → BCl2⁺ + Cl + 2 e⁻ (X = Cl)", "ωB97M-V": 12.37, "PBE0-D3(BJ)": 12.46, "r²SCAN-D4": 12.42, "B2GP-PLYP-D3(BJ)": 12.31, "CCSD(T)": 12.39}, {"member": "e⁻ + BCl2Br → BClBr⁺ + Cl + 2 e⁻ (X = Br)", "ωB97M-V": 12.25, "PBE0-D3(BJ)": 12.31, "r²SCAN-D4": 12.27, "B2GP-PLYP-D3(BJ)": 12.16, "CCSD(T)": 12.24}, {"member": "e⁻ + BCl2I → BClI⁺ + Cl + 2 e⁻ (X = I)", "ωB97M-V": 12.03, "PBE0-D3(BJ)": 12.07, "r²SCAN-D4": 12.02, "B2GP-PLYP-D3(BJ)": 11.9, "CCSD(T)": 11.97}, {"member": "e⁻ + BCl2(NCO) → BCl(NCO)⁺ + Cl + 2 e⁻ (X = NCO, isocyanato)", "ωB97M-V": 11.95, "PBE0-D3(BJ)": 12.03, "r²SCAN-D4": 12.02, "B2GP-PLYP-D3(BJ)": 11.9, "CCSD(T)": 12.01}, {"member": "e⁻ + BCl2(NH2) → BCl(NH2)⁺ + Cl + 2 e⁻ (X = NH2, amido)", "ωB97M-V": 11.95, "PBE0-D3(BJ)": 12.03, "r²SCAN-D4": 12.01, "B2GP-PLYP-D3(BJ)": 11.9, "CCSD(T)": 12.01}, {"member": "e⁻ + BCl2(NHMe) → BCl(NHMe)⁺ + Cl + 2 e⁻ (X = NHMe, methylamido)", "ωB97M-V": 11.75, "PBE0-D3(BJ)": 11.81, "r²SCAN-D4": 11.79, "B2GP-PLYP-D3(BJ)": 11.68, "CCSD(T)": 11.79}, {"member": "e⁻ + BCl2(NHtBu) → BCl(NHtBu)⁺ + Cl + 2 e⁻ (X = NHtBu, tert-butylamido)", "ωB97M-V": 11.32, "PBE0-D3(BJ)": 11.34, "r²SCAN-D4": 11.31, "B2GP-PLYP-D3(BJ)": 11.25, "CCSD(T)": 11.38}, {"member": "e⁻ + BCl2(NMe2) → BCl(NMe2)⁺ + Cl + 2 e⁻ (X = NMe2, dimethylamido)", "ωB97M-V": 11.52, "PBE0-D3(BJ)": 11.57, "r²SCAN-D4": 11.55, "B2GP-PLYP-D3(BJ)": 11.43, "CCSD(T)": 11.55}, {"member": "e⁻ + BCl2(NEtMe) → BCl(NEtMe)⁺ + Cl + 2 e⁻ (X = NEtMe, ethylmethylamido)", "ωB97M-V": 11.37, "PBE0-D3(BJ)": 11.4, "r²SCAN-D4": 11.38, "B2GP-PLYP-D3(BJ)": 11.29, "CCSD(T)": 11.42}, {"member": "e⁻ + BCl2(NEt2) → BCl(NEt2)⁺ + Cl + 2 e⁻ (X = NEt2, diethylamido)", "ωB97M-V": 11.25, "PBE0-D3(BJ)": 11.26, "r²SCAN-D4": 11.24, "B2GP-PLYP-D3(BJ)": 11.18, "CCSD(T)": 11.31}, {"member": "e⁻ + BCl2(NiPr2) → BCl(NiPr2)⁺ + Cl + 2 e⁻ (X = NiPr2, diisopropylamido)", "ωB97M-V": 10.91, "PBE0-D3(BJ)": 10.92, "r²SCAN-D4": 10.88, "B2GP-PLYP-D3(BJ)": 10.84}, {"member": "e⁻ + BCl2(NC4H8) → BCl(NC4H8)⁺ + Cl + 2 e⁻ (X = NC4H8, pyrrolidino)", "ωB97M-V": 11.39, "PBE0-D3(BJ)": 11.41, "r²SCAN-D4": 11.39, "B2GP-PLYP-D3(BJ)": 11.29, "CCSD(T)": 11.43}, {"member": "e⁻ + BCl2(NSi2H6) → BCl(NSi2H6)⁺ + Cl + 2 e⁻ (X = NSi2H6, disilylamido)", "ωB97M-V": 11.29, "PBE0-D3(BJ)": 11.33, "r²SCAN-D4": 11.33, "B2GP-PLYP-D3(BJ)": 11.18, "CCSD(T)": 11.31}, {"member": "e⁻ + BCl2(hmds) → BCl(hmds)⁺ + Cl + 2 e⁻ (X = hmds, bis(trimethylsilyl)amido)", "ωB97M-V": 10.27, "PBE0-D3(BJ)": 10.26, "r²SCAN-D4": 10.25, "B2GP-PLYP-D3(BJ)": 10.19}, {"member": "e⁻ + BCl2(OH) → BCl(OH)⁺ + Cl + 2 e⁻ (X = OH, hydroxo)", "ωB97M-V": 12.14, "PBE0-D3(BJ)": 12.22, "r²SCAN-D4": 12.21, "B2GP-PLYP-D3(BJ)": 12.09, "CCSD(T)": 12.19}, {"member": "e⁻ + BCl2(OMe) → BCl(OMe)⁺ + Cl + 2 e⁻ (X = OMe, methoxo)", "ωB97M-V": 11.68, "PBE0-D3(BJ)": 11.75, "r²SCAN-D4": 11.76, "B2GP-PLYP-D3(BJ)": 11.58, "CCSD(T)": 11.71}, {"member": "e⁻ + BCl2(OEt) → BCl(OEt)⁺ + Cl + 2 e⁻ (X = OEt, ethoxo)", "ωB97M-V": 11.51, "PBE0-D3(BJ)": 11.57, "r²SCAN-D4": 11.57, "B2GP-PLYP-D3(BJ)": 11.41, "CCSD(T)": 11.55}, {"member": "e⁻ + BCl2(OiPr) → BCl(OiPr)⁺ + Cl + 2 e⁻ (X = OiPr, isopropoxo)", "ωB97M-V": 11.37, "PBE0-D3(BJ)": 11.42, "r²SCAN-D4": 11.41, "B2GP-PLYP-D3(BJ)": 11.27, "CCSD(T)": 11.42}, {"member": "e⁻ + BCl2(OtBu) → BCl(OtBu)⁺ + Cl + 2 e⁻ (X = OtBu, tert-butoxo)", "ωB97M-V": 11.09, "PBE0-D3(BJ)": 11.15, "r²SCAN-D4": 11.12, "B2GP-PLYP-D3(BJ)": 10.99, "CCSD(T)": 11.14}, {"member": "e⁻ + BCl2(OPh) → BCl(OPh)⁺ + Cl + 2 e⁻ (X = OPh, phenoxo)", "ωB97M-V": 11.64, "PBE0-D3(BJ)": 11.67, "r²SCAN-D4": 11.67, "B2GP-PLYP-D3(BJ)": 11.55, "CCSD(T)": 11.69}, {"member": "e⁻ + BCl2(OSiH3) → BCl(OSiH3)⁺ + Cl + 2 e⁻ (X = OSiH3, siloxo)", "ωB97M-V": 11.48, "PBE0-D3(BJ)": 11.55, "r²SCAN-D4": 11.58, "B2GP-PLYP-D3(BJ)": 11.39, "CCSD(T)": 11.5}, {"member": "e⁻ + BCl2(OSiMe3) → BCl(OSiMe3)⁺ + Cl + 2 e⁻ (X = OSiMe3, trimethylsiloxo)", "ωB97M-V": 11.01, "PBE0-D3(BJ)": 11.05, "r²SCAN-D4": 11.07, "B2GP-PLYP-D3(BJ)": 10.94, "CCSD(T)": 11.06}, {"member": "e⁻ + BCl2(SMe) → BCl(SMe)⁺ + Cl + 2 e⁻ (X = SMe, methanethiolato)", "ωB97M-V": 11.89, "PBE0-D3(BJ)": 11.95, "r²SCAN-D4": 11.91, "B2GP-PLYP-D3(BJ)": 11.81, "CCSD(T)": 11.91}, {"member": "e⁻ + BCl2(StBu) → BCl(StBu)⁺ + Cl + 2 e⁻ (X = StBu, tert-butanethiolato)", "ωB97M-V": 11.36, "PBE0-D3(BJ)": 11.39, "r²SCAN-D4": 11.32, "B2GP-PLYP-D3(BJ)": 11.27, "CCSD(T)": 11.4}, {"member": "e⁻ + BCl2(O2CH) → BCl(O2CH)⁺ + Cl + 2 e⁻ (X = O2CH, formato)", "ωB97M-V": 11.87, "PBE0-D3(BJ)": 11.91, "r²SCAN-D4": 11.97, "B2GP-PLYP-D3(BJ)": 11.92, "CCSD(T)": 11.93}, {"member": "e⁻ + BCl2(acac) → BCl(acac)⁺ + Cl + 2 e⁻ (X = acac, acetylacetonato)", "ωB97M-V": 9.48, "PBE0-D3(BJ)": 9.47, "r²SCAN-D4": 9.5, "B2GP-PLYP-D3(BJ)": 9.41, "CCSD(T)": 9.52}, {"member": "e⁻ + BCl2(hfac) → BCl(hfac)⁺ + Cl + 2 e⁻ (X = hfac, hexafluoroacetylacetonato)", "ωB97M-V": 10.5, "PBE0-D3(BJ)": 10.5, "r²SCAN-D4": 10.55, "B2GP-PLYP-D3(BJ)": 10.45}, {"member": "e⁻ + BCl2(Me-amd) → BCl(Me-amd)⁺ + Cl + 2 e⁻ (X = Me-amd, N,N'-dimethylacetamidinato)", "ωB97M-V": 9.84, "PBE0-D3(BJ)": 9.87, "r²SCAN-D4": 9.89, "B2GP-PLYP-D3(BJ)": 9.8, "CCSD(T)": 9.91}, {"member": "e⁻ + BCl2(iPr-amd) → BCl(iPr-amd)⁺ + Cl + 2 e⁻ (X = iPr-amd, N,N'-diisopropylacetamidinato)", "ωB97M-V": 9.69, "PBE0-D3(BJ)": 9.68, "r²SCAN-D4": 9.7, "B2GP-PLYP-D3(BJ)": 9.63}, {"member": "e⁻ + BCl2(dmae) → BCl(dmae)⁺ + Cl + 2 e⁻ (X = dmae, 2-dimethylaminoethoxo)", "ωB97M-V": 9.42, "PBE0-D3(BJ)": 9.4, "r²SCAN-D4": 9.42, "B2GP-PLYP-D3(BJ)": 9.31, "CCSD(T)": 9.43}, {"member": "e⁻ + BCl2(dmp) → BCl(dmp)⁺ + Cl + 2 e⁻ (X = dmp, 3-dimethylaminopropyl)", "ωB97M-V": 9.65, "PBE0-D3(BJ)": 9.62, "r²SCAN-D4": 9.62, "B2GP-PLYP-D3(BJ)": 9.55, "CCSD(T)": 9.68}], "agreement": {"margin": 0.05, "all methods": {"on_each_member's_sign": {"agree": 48, "disagree": 0}, "on_each_pair's_order": {"agree": 1039, "disagree": 10, "too_close_to_tell": 79}}, "PBE0-D3(BJ) against ωB97M-V": {"on_each_member's_sign": {"agree": 48, "disagree": 0}, "on_each_pair's_order": {"agree": 1062, "disagree": 1, "too_close_to_tell": 65}, "mean_difference": 0.0419, "mean_absolute_difference_as_percent_of_the_mean_size": 0.5, "mean_absolute_difference_in_changes_between_members_as_percent_of_their_mean_size": 5.6}, "r²SCAN-D4 against ωB97M-V": {"on_each_member's_sign": {"agree": 48, "disagree": 0}, "on_each_pair's_order": {"agree": 1052, "disagree": 1, "too_close_to_tell": 75}, "mean_difference": 0.0363, "mean_absolute_difference_as_percent_of_the_mean_size": 0.4, "mean_absolute_difference_in_changes_between_members_as_percent_of_their_mean_size": 5.7}, "B2GP-PLYP-D3(BJ) against ωB97M-V": {"on_each_member's_sign": {"agree": 48, "disagree": 0}, "on_each_pair's_order": {"agree": 1060, "disagree": 1, "too_close_to_tell": 67}, "mean_difference": -0.0619, "mean_absolute_difference_as_percent_of_the_mean_size": 0.6, "mean_absolute_difference_in_changes_between_members_as_percent_of_their_mean_size": 4.5}, "CCSD(T) against ωB97M-V": {"on_each_member's_sign": {"agree": 44, "disagree": 0}, "on_each_pair's_order": {"agree": 879, "disagree": 0, "too_close_to_tell": 67}, "mean_difference": 0.0414, "mean_absolute_difference_as_percent_of_the_mean_size": 0.4, "mean_absolute_difference_in_changes_between_members_as_percent_of_their_mean_size": 4.6}}}, {"quantity": "the threshold at 0 K of dissociative attachment, with the electron on what remains, in eV", "methods_and_checks": ["A threshold is the least energy that an electron has to bring for the parts at rest, with no barrier or resonance calculated, and a negative one means that the step gives out energy. Single points in PySCF, in a triple-zeta basis with diffuse functions (quadruple zeta for CCSD(T)), on ωB97X-D3(BJ) structures, with a shared spin–orbit shift and, unless the value is vertical, zero-point energy. A member may never have been made. Each ion has the lowest form that any start reached. Other isomers weren't searched for, and may lie lower. Thresholds of attachment aren't checked against measurements."], "members": [{"member": "e⁻ + BCpCl2 → BCpCl⁻ + Cl (X = Cp)", "ωB97M-V": 3.33, "PBE0-D3(BJ)": 3.25, "r²SCAN-D4": 3.35, "B2GP-PLYP-D3(BJ)": 3.42, "CCSD(T)": 3.33}, {"member": "e⁻ + B(allyl)Cl2 → B(allyl)Cl⁻ + Cl (X = allyl, allyl)", "ωB97M-V": 2.98, "PBE0-D3(BJ)": 2.86, "r²SCAN-D4": 2.95, "B2GP-PLYP-D3(BJ)": 3.05, "CCSD(T)": 3.0}, {"member": "e⁻ + BHCl2 → BHCl⁻ + Cl (X = H)", "ωB97M-V": 4.56, "PBE0-D3(BJ)": 4.65, "r²SCAN-D4": 4.67, "B2GP-PLYP-D3(BJ)": 4.61, "CCSD(T)": 4.46}, {"member": "e⁻ + BMeCl2 → BMeCl⁻ + Cl (X = Me)", "ωB97M-V": 4.61, "PBE0-D3(BJ)": 4.7, "r²SCAN-D4": 4.71, "B2GP-PLYP-D3(BJ)": 4.63, "CCSD(T)": 4.48}, {"member": "e⁻ + BEtCl2 → BEtCl⁻ + Cl (X = Et)", "ωB97M-V": 4.55, "PBE0-D3(BJ)": 4.64, "r²SCAN-D4": 4.64, "B2GP-PLYP-D3(BJ)": 4.57, "CCSD(T)": 4.42}, {"member": "e⁻ + B(iPr)Cl2 → B(iPr)Cl⁻ + Cl (X = iPr, isopropyl)", "ωB97M-V": 4.53, "PBE0-D3(BJ)": 4.63, "r²SCAN-D4": 4.62, "B2GP-PLYP-D3(BJ)": 4.56, "CCSD(T)": 4.41}, {"member": "e⁻ + B(tBu)Cl2 → B(tBu)Cl⁻ + Cl (X = tBu, tert-butyl)", "ωB97M-V": 4.53, "PBE0-D3(BJ)": 4.63, "r²SCAN-D4": 4.61, "B2GP-PLYP-D3(BJ)": 4.56, "CCSD(T)": 4.38}, {"member": "e⁻ + B(CH2SiMe3)Cl2 → B(CH2SiMe3)Cl⁻ + Cl (X = CH2SiMe3, trimethylsilylmethyl)", "ωB97M-V": 4.57, "PBE0-D3(BJ)": 4.68, "r²SCAN-D4": 4.66, "B2GP-PLYP-D3(BJ)": 4.61, "CCSD(T)": 4.43}, {"member": "e⁻ + B(CH2Ph)Cl2 → B(CH2Ph)Cl⁻ + Cl (X = CH2Ph, benzyl)", "ωB97M-V": 4.42, "PBE0-D3(BJ)": 4.49, "r²SCAN-D4": 4.45, "B2GP-PLYP-D3(BJ)": 4.44, "CCSD(T)": 4.27}, {"member": "e⁻ + B(CF3)Cl2 → B(CF3)Cl⁻ + Cl (X = CF3, trifluoromethyl)", "note": "The methods disagree on the spin of B(CF3)Cl⁻: the triplet is lower in r²SCAN-D4, by up to 0.03 eV. The relaxed B(CF3)Cl⁻ is taken as the singlet in every method.", "ωB97M-V": 3.7, "PBE0-D3(BJ)": 3.84, "r²SCAN-D4": 3.85, "B2GP-PLYP-D3(BJ)": 3.74, "CCSD(T)": 3.58}, {"member": "e⁻ + B(vinyl)Cl2 → B(vinyl)Cl⁻ + Cl (X = vinyl, vinyl)", "note": "The methods disagree on the spin of B(vinyl)Cl⁻: the triplet is lower in PBE0-D3(BJ) and r²SCAN-D4, by up to 0.35 eV. The relaxed B(vinyl)Cl⁻ is taken as the singlet in every method.", "ωB97M-V": 4.5, "PBE0-D3(BJ)": 4.57, "r²SCAN-D4": 4.56, "B2GP-PLYP-D3(BJ)": 4.53, "CCSD(T)": 4.38}, {"member": "e⁻ + BPhCl2 → BPhCl⁻ + Cl (X = Ph)", "note": "The methods disagree on the spin of BPhCl⁻: the triplet is lower in PBE0-D3(BJ) and r²SCAN-D4, by up to 0.31 eV. The relaxed BPhCl⁻ is taken as the singlet in every method.", "ωB97M-V": 4.46, "PBE0-D3(BJ)": 4.52, "r²SCAN-D4": 4.48, "B2GP-PLYP-D3(BJ)": 4.47, "CCSD(T)": 4.33}, {"member": "e⁻ + B(SiH3)Cl2 → B(SiH3)Cl⁻ + Cl (X = SiH3, silyl)", "note": "The methods disagree on the spin of B(SiH3)Cl⁻: the singlet is lower in ωB97M-V, by up to 0.07 eV. The relaxed B(SiH3)Cl⁻ is taken as the triplet in every method.", "ωB97M-V": 4.28, "PBE0-D3(BJ)": 4.02, "r²SCAN-D4": 3.89, "B2GP-PLYP-D3(BJ)": 4.21, "CCSD(T)": 4.15}, {"member": "e⁻ + B(SiMe3)Cl2 → B(SiMe3)Cl⁻ + Cl (X = SiMe3, trimethylsilyl)", "note": "The methods disagree on the spin of B(SiMe3)Cl⁻: the singlet is lower in ωB97M-V, by up to 0.03 eV. The relaxed B(SiMe3)Cl⁻ is taken as the triplet in every method.", "ωB97M-V": 4.53, "PBE0-D3(BJ)": 4.3, "r²SCAN-D4": 4.16, "B2GP-PLYP-D3(BJ)": 4.44, "CCSD(T)": 4.36}, {"member": "e⁻ + B(SiCl3)Cl2 → B(SiCl3)Cl⁻ + Cl (X = SiCl3, trichlorosilyl)", "note": "The singlet of B(SiCl3)Cl⁻ lies too close to its triplet to be sure of its spin.", "ωB97M-V": 3.37, "PBE0-D3(BJ)": 3.12, "r²SCAN-D4": 3.0, "B2GP-PLYP-D3(BJ)": 3.3, "CCSD(T)": 3.26}, {"member": "e⁻ + B(GeH3)Cl2 → B(GeH3)Cl⁻ + Cl (X = GeH3, germyl)", "note": "The methods disagree on the spin of B(GeH3)Cl⁻: the triplet is lower in r²SCAN-D4, by up to 0.14 eV. The relaxed B(GeH3)Cl⁻ is taken as the singlet in every method.", "ωB97M-V": 4.03, "PBE0-D3(BJ)": 4.09, "r²SCAN-D4": 4.08, "B2GP-PLYP-D3(BJ)": 4.08, "CCSD(T)": 3.91}, {"member": "e⁻ + BFCl2 → BFCl⁻ + Cl (X = F)", "ωB97M-V": 3.78, "PBE0-D3(BJ)": 3.92, "r²SCAN-D4": 3.93, "B2GP-PLYP-D3(BJ)": 3.83, "CCSD(T)": 3.72}, {"member": "e⁻ + BCl3 → BCl2⁻ + Cl (X = Cl)", "ωB97M-V": 3.74, "PBE0-D3(BJ)": 3.85, "r²SCAN-D4": 3.85, "B2GP-PLYP-D3(BJ)": 3.78, "CCSD(T)": 3.61}, {"member": "e⁻ + BCl2Br → BClBr⁻ + Cl (X = Br)", "ωB97M-V": 3.57, "PBE0-D3(BJ)": 3.67, "r²SCAN-D4": 3.66, "B2GP-PLYP-D3(BJ)": 3.61, "CCSD(T)": 3.42}, {"member": "e⁻ + BCl2I → BClI⁻ + Cl (X = I)", "ωB97M-V": 3.34, "PBE0-D3(BJ)": 3.44, "r²SCAN-D4": 3.42, "B2GP-PLYP-D3(BJ)": 3.39, "CCSD(T)": 3.19}, {"member": "e⁻ + BCl2(NCO) → BCl(NCO)⁻ + Cl (X = NCO, isocyanato)", "ωB97M-V": 3.82, "PBE0-D3(BJ)": 3.9, "r²SCAN-D4": 3.9, "B2GP-PLYP-D3(BJ)": 3.82, "CCSD(T)": 3.68}, {"member": "e⁻ + BCl2(NH2) → BCl(NH2)⁻ + Cl (X = NH2, amido)", "ωB97M-V": 4.51, "PBE0-D3(BJ)": 4.61, "r²SCAN-D4": 4.59, "B2GP-PLYP-D3(BJ)": 4.53, "CCSD(T)": 4.42}, {"member": "e⁻ + BCl2(NHMe) → BCl(NHMe)⁻ + Cl (X = NHMe, methylamido)", "ωB97M-V": 4.5, "PBE0-D3(BJ)": 4.59, "r²SCAN-D4": 4.57, "B2GP-PLYP-D3(BJ)": 4.53, "CCSD(T)": 4.41}, {"member": "e⁻ + BCl2(NHtBu) → BCl(NHtBu)⁻ + Cl (X = NHtBu, tert-butylamido)", "ωB97M-V": 4.45, "PBE0-D3(BJ)": 4.54, "r²SCAN-D4": 4.5, "B2GP-PLYP-D3(BJ)": 4.49, "CCSD(T)": 4.36}, {"member": "e⁻ + BCl2(NMe2) → BCl(NMe2)⁻ + Cl (X = NMe2, dimethylamido)", "ωB97M-V": 4.6, "PBE0-D3(BJ)": 4.68, "r²SCAN-D4": 4.65, "B2GP-PLYP-D3(BJ)": 4.64, "CCSD(T)": 4.51}, {"member": "e⁻ + BCl2(NEtMe) → BCl(NEtMe)⁻ + Cl (X = NEtMe, ethylmethylamido)", "ωB97M-V": 4.6, "PBE0-D3(BJ)": 4.69, "r²SCAN-D4": 4.66, "B2GP-PLYP-D3(BJ)": 4.64, "CCSD(T)": 4.51}, {"member": "e⁻ + BCl2(NEt2) → BCl(NEt2)⁻ + Cl (X = NEt2, diethylamido)", "ωB97M-V": 4.61, "PBE0-D3(BJ)": 4.69, "r²SCAN-D4": 4.66, "B2GP-PLYP-D3(BJ)": 4.65, "CCSD(T)": 4.51}, {"member": "e⁻ + BCl2(NiPr2) → BCl(NiPr2)⁻ + Cl (X = NiPr2, diisopropylamido)", "ωB97M-V": 4.56, "PBE0-D3(BJ)": 4.63, "r²SCAN-D4": 4.59, "B2GP-PLYP-D3(BJ)": 4.6}, {"member": "e⁻ + BCl2(NC4H8) → BCl(NC4H8)⁻ + Cl (X = NC4H8, pyrrolidino)", "ωB97M-V": 4.67, "PBE0-D3(BJ)": 4.76, "r²SCAN-D4": 4.73, "B2GP-PLYP-D3(BJ)": 4.71, "CCSD(T)": 4.57}, {"member": "e⁻ + BCl2(NSi2H6) → BCl(NSi2H6)⁻ (rearranged) + Cl (X = NSi2H6, disilylamido)", "note": "BCl(NSi2H6)⁻ has 1 stretched or broken Si–N bond (3.02 Å) and 1 new B–Si contact at a bonding distance (2.02 Å). So this value isn't comparable with an intact ion's.", "ωB97M-V": 2.54, "PBE0-D3(BJ)": 2.46, "r²SCAN-D4": 2.4, "B2GP-PLYP-D3(BJ)": 2.52, "CCSD(T)": 2.45}, {"member": "e⁻ + BCl2(hmds) → BCl(hmds)⁻ (rearranged) + Cl (X = hmds, bis(trimethylsilyl)amido)", "note": "BCl(hmds)⁻ has 1 stretched or broken Si–N bond (3.05 Å) and 1 new B–Si contact at a bonding distance (2.01 Å). So this value isn't comparable with an intact ion's.", "ωB97M-V": 2.8, "PBE0-D3(BJ)": 2.77, "r²SCAN-D4": 2.69, "B2GP-PLYP-D3(BJ)": 2.73}, {"member": "e⁻ + BCl2(OH) → BCl(OH)⁻ (as loosely held pieces) + Cl (X = OH, hydroxo)", "note": "BCl(OH)⁻ has 1 stretched or broken B–Cl bond (3.95 Å). Without the long bond, its pieces are BOH (Hirshfeld charge -0.41) and Cl (Hirshfeld charge -0.59). So this value isn't comparable with an intact ion's.", "ωB97M-V": 3.14, "PBE0-D3(BJ)": 3.32, "r²SCAN-D4": 3.29, "B2GP-PLYP-D3(BJ)": 3.15, "CCSD(T)": 3.08}, {"member": "e⁻ + BCl2(OMe) → BCl(OMe)⁻ + Cl (X = OMe, methoxo)", "ωB97M-V": 4.23, "PBE0-D3(BJ)": 4.32, "r²SCAN-D4": 4.33, "B2GP-PLYP-D3(BJ)": 4.27, "CCSD(T)": 4.15}, {"member": "e⁻ + BCl2(OEt) → BCl(OEt)⁻ (as loosely held pieces) + Cl (X = OEt, ethoxo)", "note": "BCl(OEt)⁻ has 1 stretched or broken B–Cl bond (5.91 Å). Without the long bond, its pieces are C2H5BO (Hirshfeld charge -0.20) and Cl (Hirshfeld charge -0.80). So this value isn't comparable with an intact ion's.", "ωB97M-V": 3.96, "PBE0-D3(BJ)": 4.24, "r²SCAN-D4": 4.22, "B2GP-PLYP-D3(BJ)": 4.01, "CCSD(T)": 3.91}, {"member": "e⁻ + BCl2(OiPr) → BCl(OiPr)⁻ (as loosely held pieces) + Cl (X = OiPr, isopropoxo)", "note": "BCl(OiPr)⁻ has 1 stretched or broken B–Cl bond (6.10 Å). Without the long bond, its pieces are C3H7BO (Hirshfeld charge -0.22) and Cl (Hirshfeld charge -0.79). So this value isn't comparable with an intact ion's.", "ωB97M-V": 3.92, "PBE0-D3(BJ)": 4.19, "r²SCAN-D4": 4.18, "B2GP-PLYP-D3(BJ)": 3.98, "CCSD(T)": 3.88}, {"member": "e⁻ + BCl2(OtBu) → BCl(OtBu)⁻ (as loosely held pieces) + Cl (X = OtBu, tert-butoxo)", "note": "BCl(OtBu)⁻ has 1 stretched or broken B–Cl bond (6.44 Å). Without the long bond, its pieces are C4H9BO (Hirshfeld charge -0.24) and Cl (Hirshfeld charge -0.76). So this value isn't comparable with an intact ion's.", "ωB97M-V": 3.75, "PBE0-D3(BJ)": 4.0, "r²SCAN-D4": 3.99, "B2GP-PLYP-D3(BJ)": 3.8, "CCSD(T)": 3.7}, {"member": "e⁻ + BCl2(OPh) → BCl(OPh)⁻ + Cl (X = OPh, phenoxo)", "ωB97M-V": 3.98, "PBE0-D3(BJ)": 4.06, "r²SCAN-D4": 4.05, "B2GP-PLYP-D3(BJ)": 4.02, "CCSD(T)": 3.88}, {"member": "e⁻ + BCl2(OSiH3) → BCl(OSiH3)⁻ (rearranged) + Cl (X = OSiH3, siloxo)", "note": "BCl(OSiH3)⁻ has 1 stretched or broken Si–O bond (3.02 Å) and 1 new B–Si contact at a bonding distance (2.03 Å). So this value isn't comparable with an intact ion's.", "ωB97M-V": 2.59, "PBE0-D3(BJ)": 2.5, "r²SCAN-D4": 2.52, "B2GP-PLYP-D3(BJ)": 2.55, "CCSD(T)": 2.51}, {"member": "e⁻ + BCl2(OSiMe3) → BCl(OSiMe3)⁻ (as loosely held pieces) + Cl (X = OSiMe3, trimethylsiloxo)", "note": "BCl(OSiMe3)⁻ has 1 stretched or broken B–Cl bond (5.68 Å). Without the long bond, its pieces are C3H9BOSi (Hirshfeld charge -0.23) and Cl (Hirshfeld charge -0.77). So this value isn't comparable with an intact ion's.", "ωB97M-V": 3.87, "PBE0-D3(BJ)": 4.13, "r²SCAN-D4": 4.14, "B2GP-PLYP-D3(BJ)": 3.93, "CCSD(T)": 3.8}, {"member": "e⁻ + BCl2(SMe) → BCl(SMe)⁻ + Cl (X = SMe, methanethiolato)", "ωB97M-V": 3.99, "PBE0-D3(BJ)": 4.07, "r²SCAN-D4": 4.07, "B2GP-PLYP-D3(BJ)": 4.02, "CCSD(T)": 3.87}, {"member": "e⁻ + BCl2(StBu) → BCl(StBu)⁻ + Cl (X = StBu, tert-butanethiolato)", "ωB97M-V": 3.89, "PBE0-D3(BJ)": 3.98, "r²SCAN-D4": 3.96, "B2GP-PLYP-D3(BJ)": 3.93, "CCSD(T)": 3.77}, {"member": "e⁻ + BCl2(O2CH) → BCl(O2CH)⁻ + Cl (X = O2CH, formato)", "ωB97M-V": 3.12, "PBE0-D3(BJ)": 3.23, "r²SCAN-D4": 3.2, "B2GP-PLYP-D3(BJ)": 3.18, "CCSD(T)": 3.05}, {"member": "e⁻ + BCl2(acac) → BCl(acac)⁻ + Cl (X = acac, acetylacetonato)", "ωB97M-V": 3.08, "PBE0-D3(BJ)": 3.11, "r²SCAN-D4": 3.11, "B2GP-PLYP-D3(BJ)": 3.0, "CCSD(T)": 2.91}, {"member": "e⁻ + BCl2(hfac) → BCl(hfac)⁻ + Cl (X = hfac, hexafluoroacetylacetonato)", "ωB97M-V": 0.47, "PBE0-D3(BJ)": 0.51, "r²SCAN-D4": 0.54, "B2GP-PLYP-D3(BJ)": 0.44}, {"member": "e⁻ + BCl2(Me-amd) → BCl(Me-amd)⁻ + Cl (X = Me-amd, N,N'-dimethylacetamidinato)", "ωB97M-V": 3.99, "PBE0-D3(BJ)": 4.05, "r²SCAN-D4": 3.98, "B2GP-PLYP-D3(BJ)": 3.95, "CCSD(T)": 3.87}, {"member": "e⁻ + BCl2(iPr-amd) → BCl(iPr-amd)⁻ + Cl (X = iPr-amd, N,N'-diisopropylacetamidinato)", "ωB97M-V": 3.93, "PBE0-D3(BJ)": 4.01, "r²SCAN-D4": 3.9, "B2GP-PLYP-D3(BJ)": 3.91}, {"member": "e⁻ + BCl2(dmae) → BCl(dmae)⁻ (as loosely held pieces) + Cl (X = dmae, 2-dimethylaminoethoxo)", "note": "BCl(dmae)⁻ has 1 stretched or broken B–Cl bond (5.43 Å). Without the long bond, its pieces are C4H10BNO (Hirshfeld charge -0.25) and Cl (Hirshfeld charge -0.75). So this value isn't comparable with an intact ion's.", "ωB97M-V": 4.38, "PBE0-D3(BJ)": 4.51, "r²SCAN-D4": 4.46, "B2GP-PLYP-D3(BJ)": 4.4, "CCSD(T)": 4.31}, {"member": "e⁻ + BCl2(dmp) → BCl(dmp)⁻ (as loosely held pieces) + Cl (X = dmp, 3-dimethylaminopropyl)", "note": "BCl(dmp)⁻ has 1 stretched or broken B–Cl bond (4.95 Å). Without the long bond, its pieces are C5H12BN (Hirshfeld charge -0.22) and Cl (Hirshfeld charge -0.78). So this value isn't comparable with an intact ion's.", "ωB97M-V": 5.44, "PBE0-D3(BJ)": 5.54, "r²SCAN-D4": 5.48, "B2GP-PLYP-D3(BJ)": 5.45, "CCSD(T)": 5.35}], "agreement": {"margin": 0.05, "all methods": {"on_each_member's_sign": {"agree": 48, "disagree": 0}, "on_each_pair's_order": {"agree": 956, "disagree": 34, "too_close_to_tell": 138}}, "PBE0-D3(BJ) against ωB97M-V": {"on_each_member's_sign": {"agree": 48, "disagree": 0}, "on_each_pair's_order": {"agree": 988, "disagree": 21, "too_close_to_tell": 119}, "mean_difference": 0.0665, "mean_absolute_difference_as_percent_of_the_mean_size": 2.9, "mean_absolute_difference_in_changes_between_members_as_percent_of_their_mean_size": 13.7}, "r²SCAN-D4 against ωB97M-V": {"on_each_member's_sign": {"agree": 48, "disagree": 0}, "on_each_pair's_order": {"agree": 969, "disagree": 30, "too_close_to_tell": 129}, "mean_difference": 0.0444, "mean_absolute_difference_as_percent_of_the_mean_size": 2.7, "mean_absolute_difference_in_changes_between_members_as_percent_of_their_mean_size": 15.8}, "B2GP-PLYP-D3(BJ) against ωB97M-V": {"on_each_member's_sign": {"agree": 48, "disagree": 0}, "on_each_pair's_order": {"agree": 1015, "disagree": 0, "too_close_to_tell": 113}, "mean_difference": 0.019, "mean_absolute_difference_as_percent_of_the_mean_size": 1.0, "mean_absolute_difference_in_changes_between_members_as_percent_of_their_mean_size": 5.3}, "CCSD(T) against ωB97M-V": {"on_each_member's_sign": {"agree": 44, "disagree": 0}, "on_each_pair's_order": {"agree": 842, "disagree": 1, "too_close_to_tell": 103}, "mean_difference": -0.101, "mean_absolute_difference_as_percent_of_the_mean_size": 2.5, "mean_absolute_difference_in_changes_between_members_as_percent_of_their_mean_size": 6.5}}}]}